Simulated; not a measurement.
{"material": "amorphous SiO₂/largely crystalline HfO₂ with an oxide layer of 75% Mg and 25% Ga", "family": "dipole layers between amorphous silica and largely crystalline hafnia", "design": {"dopant": "Ga", "codopant": "Mg", "share": 75}, "added_cations_1e14_per_cm2": {"Ga": 1.81, "Mg": 5.44}, "method": "Learned potentials made this structure. NEP89 quenched the two films, and PET-MAD relaxed them, and then, with every mass set to 25 u, melted the middle of the stack at 5000 K, held it at 3200 K for 4.5 ps, cooled it to 1400 K in 9 ps and then to 100 K, and relaxed it. r²SCAN at 500 eV (PAW, Γ point, dipole correction) then relaxed it for up to 12 steps, towards 0.12 eV/Å. Atoms tagged 0 stayed where the potentials put them, and those tagged 2 moved as one body. The undoped stacks' and crystalline oxides' values were calculated beforehand in the DFT code, with the same PAW files. A threshold shift is the vacuum step of a blank, which is the same stack with a layer of HfO₂, less this stack's.", "check_against_measurements": "This method missed its check: for six elements, differences between mean shifts were 0.32 V off, where 0.25 was allowed and predicting no change gives 0.44. That supports a large change's direction, and not its size. The other quantities are unchecked. No measured shift was compared for Ga.", "limits": "There is no silicon channel, gate metal or fixed charge, and the layer was put at the interface by hand. The potentials have no explicit long-range electrostatics. PET-MAD's energies favour large dipoles more than r²SCAN's do, so it probably exaggerates differences between layers. The slab's free faces can set its gap. The melt's height is fixed by an assumed volume for each oxide, which the added thickness mostly repeats.", "note": "This is one small glass. Its step scatters from glass to glass by 0.6 to 1.2 V, depending on the layer, so only the mean of many is a prediction. A state's shares are as the DFT code divides it among the atoms, and another division would give other shares.", "zero_of_the_shifts": "The blank only adds HfO₂ to HfO₂, which should shift nothing, yet its vacuum step lies 0.26 ± 0.05 V from that of the stack with no layer, for an unknown cause. So the zero of these shifts is unsure by about that much, and those from the blank were mostly more negative than the measured ones. This layer's mean shift is negative from the blank and positive from the stack with no layer, so the calculation doesn't show which way it moves a threshold.", "threshold_shift_of_all_cells_V": {"mean": -0.257, "standard_error": 0.077, "cells": 128, "mean_from_the_stack_with_no_layer": 0.007}, "r2SCAN": {"vacuum_step_hafnia_less_silica_eV": -0.889, "slab_gap_eV": 4.229, "highest_filled_state_shares": {"O": 0.95, "Si": 0.02, "Hf": 0.01, "Mg": 0.02, "Ga": 0.0}, "lowest_empty_state_shares": {"O": 0.48, "Si": 0.01, "Hf": 0.5, "Mg": 0.01, "Ga": 0.01}, "threshold_shift_V": -0.729, "largest_force_left_eV_per_angstrom": 0.078, "dopants": {"Ga": {"effective_coordination_number": 3.96, "oxygen_bond_angstrom": 1.876, "share_of_its_oxygens_on_Si": 0.43, "share_of_its_oxygens_on_Hf": 0.57}, "Mg": {"effective_coordination_number": 4.15, "oxygen_bond_angstrom": 2.021, "share_of_its_oxygens_on_Si": 0.58, "share_of_its_oxygens_on_Hf": 0.47}}, "Si_O_Si_bridges": 39, "oxygens_on_one_Si": 18, "O_O_bonds": 0}, "structure_from_the_learned_potentials": {"cell_angstrom": [10.5, 10.5, 28.0], "elements": "O O O O Si O Si O O O O O Si O O Si Si Si O Si Si O O O Si O Si O O Si O O O Si O O O O O Si Si O O Si O O O O O Si Si O O O O O O Si Si O Si O O O Si Si O O Si O O Si O O Hf Hf O O O O O O O O O Hf Hf O Hf O Hf Hf Hf Hf O O Hf O Hf O O O O O O O O Hf Hf O Hf Hf Hf O O O Hf O O O O O O Hf O Hf O O O O O O Hf Hf O O O Hf O O O O Hf Hf Mg Mg Ga O O Mg O Mg O Mg O Ga Mg O O O O", "tags": "10110000110111101011100100001110110111110001000101110100000011100101001011211212112221121211122221221211121222221122222121121111121221211112221211111111111111111", "positions_angstrom": [[4.907, 5.662, 10.221], [8.443, 6.073, 7.751], [5.749, 3.507, 11.7], [5.435, 10.182, 11.963], [9.724, 2.888, 8.233], [2.887, 0.908, 7.937], [4.263, 3.494, 6.905], [10.034, 6.24, 5.742], [0.622, 9.837, 9.941], [2.259, 10.13, 13.255], [4.219, 4.968, 6.238], [9.88, 6.422, 10.134], [3.241, 1.882, 9.214], [7.582, 9.794, 17.905], [0.954, 7.309, 11.948], [7.697, 0.242, 5.762], [0.464, 1.022, 10.273], [8.454, 5.959, 6.118], [8.114, 0.051, 12.06], [1.589, 1.121, 13.082], [5.039, 1.724, 15.676], [3.634, 6.554, 8.1], [2.22, 6.694, 5.936], [0.877, 1.517, 14.527], [1.938, 1.7, 6.851], [7.77, 4.581, 5.528], [6.352, 8.117, 6.022], [4.83, 7.526, 5.878], [7.518, 4.984, 9.984], [6.885, 9.641, 11.554], [8.801, 1.401, 14.231], [3.028, 2.708, 6.149], [8.904, 8.778, 8.895], [8.896, 5.5, 9.22], [8.655, 2.882, 7.045], [9.677, 1.757, 9.5], [3.661, 8.07, 10.414], [6.829, 4.571, 14.907], [1.798, 1.939, 9.971], [8.513, 10.395, 13.65], [7.491, 9.409, 8.406], [9.236, 10.458, 5.319], [0.541, 7.594, 7.836], [0.821, 6.067, 10.932], [6.641, 9.567, 5.29], [3.904, 3.24, 8.497], [10.012, 4.357, 8.867], [6.677, 9.666, 9.836], [6.643, 8.289, 7.605], [3.629, 6.579, 9.723], [6.165, 4.923, 10.954], [2.188, 5.903, 10.053], [7.672, 0.173, 7.397], [0.714, 4.79, 11.902], [0.144, 10.117, 7.604], [0.609, 8.67, 5.435], [5.844, 3.1, 6.734], [0.024, 8.908, 8.684], [0.727, 7.261, 6.236], [7.322, 1.73, 5.21], [9.978, 1.456, 15.334], [0.434, 1.051, 11.905], [1.212, 4.56, 14.498], [1.306, 0.767, 5.679], [0.179, 10.134, 5.973], [7.224, 6.943, 13.143], [0.671, 2.4, 7.652], [6.539, 5.724, 12.322], [3.73, 6.478, 6.502], [7.495, 7.1, 5.476], [4.273, 1.169, 10.189], [7.357, 3.101, 6.117], [7.47, 1.904, 18.538], [1.668, 9.458, 16.462], [7.416, 7.187, 22.362], [1.453, 5.651, 16.006], [6.349, 7.019, 17.068], [8.564, 1.938, 22.789], [4.629, 8.755, 16.294], [8.89, 3.689, 20.976], [2.207, 1.172, 18.373], [10.285, 9.616, 18.832], [3.314, 5.434, 22.787], [0.916, 3.685, 20.784], [0.877, 8.937, 22.742], [1.733, 9.87, 18.496], [9.114, 0.69, 18.11], [8.565, 8.936, 22.79], [9.282, 3.953, 17.974], [6.165, 3.69, 20.777], [4.559, 7.269, 17.914], [3.145, 9.54, 15.127], [10.321, 8.572, 15.711], [7.416, 3.688, 22.363], [3.32, 8.941, 22.786], [6.124, 8.939, 22.731], [4.756, 8.94, 21.256], [9.777, 9.431, 13.947], [10.008, 8.938, 21.267], [3.319, 1.938, 22.786], [6.237, 7.187, 14.469], [3.636, 3.688, 20.969], [5.919, 0.59, 16.528], [3.67, 0.894, 15.416], [2.651, 7.948, 18.649], [3.64, 7.188, 20.976], [4.772, 5.393, 18.937], [4.755, 1.94, 21.256], [7.419, 0.186, 22.363], [0.875, 1.939, 22.744], [10.007, 1.939, 21.268], [2.169, 3.686, 22.366], [5.982, 0.338, 18.632], [3.574, 8.006, 13.812], [8.888, 7.191, 20.971], [6.119, 5.438, 22.734], [2.169, 7.188, 22.367], [6.166, 7.186, 20.775], [0.918, 7.19, 20.783], [9.99, 5.414, 19.206], [3.639, 0.19, 20.97], [1.692, 4.686, 17.925], [7.217, 8.126, 12.028], [2.174, 0.187, 22.368], [8.496, 7.91, 16.098], [5.776, 3.651, 18.428], [3.467, 6.317, 16.254], [9.81, 0.086, 16.279], [4.87, 1.965, 19.169], [0.872, 5.442, 22.735], [8.614, 6.455, 13.801], [8.562, 5.44, 22.786], [4.753, 5.437, 21.258], [1.254, 6.439, 18.835], [6.123, 1.94, 22.73], [5.004, 9.053, 19.014], [7.442, 4.582, 17.727], [7.766, 5.905, 15.929], [0.497, 7.174, 17.276], [8.892, 0.188, 20.977], [0.918, 0.187, 20.787], [6.167, 0.187, 20.777], [6.705, 8.979, 16.134], [10.003, 5.441, 21.262], [2.487, 8.397, 12.22], [4.726, 1.63, 12.172], [4.364, 6.55, 14.566], [9.633, 5.126, 16.391], [7.215, 9.805, 14.426], [0.044, 6.047, 13.4], [2.767, 2.18, 12.728], [2.307, 4.08, 12.992], [5.448, 2.175, 14.134], [1.648, 2.91, 18.965], [9.66, 2.421, 16.605], [5.703, 3.974, 13.639], [4.609, 9.769, 10.202], [5.036, 3.022, 16.683], [10.133, 2.223, 19.104], [4.102, 4.955, 13.662], [0.894, 7.191, 14.784]]}, "structure_after_r2SCAN": {"cell_angstrom": [10.5, 10.5, 28.0], "elements": "O O O O Si O Si O O O O O Si O O Si Si Si O Si Si O O O Si O Si O O Si O O O Si O O O O O Si Si O O Si O O O O O Si Si O O O O O O Si Si O Si O O O Si Si O O Si O O Si O O Hf Hf O O O O O O O O O Hf Hf O Hf O Hf Hf Hf Hf O O Hf O Hf O O O O O O O O Hf Hf O Hf Hf Hf O O O Hf O O O O O O Hf O Hf O O O O O O Hf Hf O O O Hf O O O O Hf Hf Mg Mg Ga O O Mg O Mg O Mg O Ga Mg O O O O", "tags": "10110000110111101011100100001110110111110001000101110100000011100101001011211212112221121211122221221211121222221122222121121111121221211112221211111111111111111", "positions_angstrom": [[4.937, 5.762, 10.175], [8.443, 6.073, 7.751], [5.758, 3.596, 11.604], [5.497, 10.28, 11.945], [9.724, 2.888, 8.233], [2.887, 0.908, 7.937], [4.263, 3.494, 6.905], [10.034, 6.24, 5.742], [0.622, 9.849, 9.938], [2.318, 10.282, 13.101], [4.219, 4.968, 6.238], [9.888, 6.456, 10.079], [3.234, 1.89, 9.205], [7.665, 10.016, 17.712], [0.96, 7.338, 11.854], [7.697, 0.242, 5.762], [0.451, 1.038, 10.239], [8.454, 5.959, 6.118], [8.196, 0.167, 11.87], [1.647, 1.27, 12.959], [5.093, 1.905, 15.506], [3.634, 6.554, 8.1], [2.22, 6.694, 5.936], [0.967, 1.704, 14.4], [1.938, 1.7, 6.851], [7.77, 4.581, 5.528], [6.352, 8.117, 6.022], [4.83, 7.526, 5.878], [7.532, 4.993, 9.93], [6.933, 9.748, 11.488], [8.9, 1.577, 14.009], [3.028, 2.708, 6.149], [8.901, 8.782, 8.894], [8.91, 5.508, 9.2], [8.655, 2.882, 7.045], [9.657, 1.752, 9.473], [3.625, 8.127, 10.366], [6.86, 4.755, 14.794], [1.784, 1.948, 9.929], [8.629, 10.558, 13.454], [7.491, 9.409, 8.406], [9.236, 10.458, 5.319], [0.541, 7.594, 7.836], [0.825, 6.083, 10.866], [6.641, 9.567, 5.29], [3.904, 3.24, 8.497], [10.012, 4.357, 8.867], [6.661, 9.732, 9.79], [6.643, 8.289, 7.605], [3.627, 6.627, 9.707], [6.183, 4.997, 10.878], [2.216, 5.897, 10.033], [7.672, 0.173, 7.397], [0.691, 4.811, 11.826], [0.144, 10.117, 7.604], [0.609, 8.67, 5.435], [5.844, 3.1, 6.734], [0.024, 8.908, 8.684], [0.727, 7.261, 6.236], [7.322, 1.73, 5.21], [10.041, 1.648, 15.148], [0.428, 1.151, 11.859], [1.274, 4.69, 14.375], [1.306, 0.767, 5.679], [0.179, 10.134, 5.973], [7.278, 7.058, 13.01], [0.671, 2.4, 7.652], [6.587, 5.821, 12.222], [3.73, 6.478, 6.502], [7.495, 7.1, 5.476], [4.271, 1.194, 10.18], [7.357, 3.101, 6.117], [7.546, 2.14, 18.33], [1.748, 9.647, 16.258], [7.483, 7.43, 22.125], [1.554, 5.836, 15.825], [6.439, 7.246, 16.916], [8.631, 2.18, 22.553], [4.724, 8.95, 16.092], [8.957, 3.932, 20.74], [2.28, 1.397, 18.101], [10.375, 9.839, 18.597], [3.38, 5.676, 22.55], [0.983, 3.927, 20.547], [0.944, 9.18, 22.506], [1.827, 10.098, 18.298], [9.187, 0.905, 17.898], [8.632, 9.178, 22.553], [9.333, 4.157, 17.79], [6.231, 3.932, 20.54], [4.637, 7.501, 17.723], [3.235, 9.709, 14.95], [10.408, 8.744, 15.532], [7.483, 3.93, 22.126], [3.386, 9.184, 22.549], [6.19, 9.182, 22.494], [4.822, 9.182, 21.02], [9.888, 9.596, 13.752], [10.074, 9.181, 21.031], [3.386, 2.181, 22.549], [6.289, 7.362, 14.309], [3.702, 3.93, 20.732], [5.999, 0.788, 16.326], [3.731, 1.073, 15.234], [2.719, 8.168, 18.428], [3.707, 7.431, 20.74], [4.824, 5.618, 18.724], [4.822, 2.182, 21.019], [7.486, 0.429, 22.126], [0.942, 2.182, 22.508], [10.074, 2.181, 21.032], [2.236, 3.929, 22.13], [6.062, 0.577, 18.421], [3.614, 8.148, 13.643], [8.955, 7.433, 20.735], [6.186, 5.681, 22.497], [2.236, 7.43, 22.13], [6.233, 7.429, 20.538], [0.985, 7.433, 20.546], [10.063, 5.638, 18.977], [3.706, 0.433, 20.733], [1.793, 4.906, 17.735], [7.292, 8.223, 11.889], [2.24, 0.43, 22.131], [8.574, 8.098, 15.895], [5.828, 3.881, 18.215], [3.55, 6.518, 16.072], [9.873, 0.272, 16.075], [4.932, 2.191, 18.943], [0.938, 5.685, 22.498], [8.66, 6.576, 13.671], [8.628, 5.683, 22.549], [4.82, 5.68, 21.022], [1.328, 6.655, 18.629], [6.19, 2.183, 22.493], [5.056, 9.307, 18.792], [7.503, 4.816, 17.561], [7.822, 6.096, 15.788], [0.566, 7.372, 17.075], [8.959, 0.43, 20.74], [0.984, 0.429, 20.55], [6.234, 0.43, 20.54], [6.809, 9.183, 15.958], [10.07, 5.684, 21.025], [2.42, 8.5, 12.136], [4.78, 1.743, 12.097], [4.439, 6.718, 14.388], [9.697, 5.312, 16.212], [7.33, 9.977, 14.234], [0.054, 6.095, 13.313], [2.817, 2.323, 12.581], [2.364, 4.206, 12.875], [5.534, 2.328, 13.976], [1.723, 3.125, 18.722], [9.691, 2.614, 16.403], [5.749, 4.129, 13.53], [4.616, 9.803, 10.221], [5.086, 3.221, 16.479], [10.213, 2.446, 18.883], [4.147, 5.107, 13.52], [0.947, 7.345, 14.592]]}, "run_times": ["melt and quench of 2 cells with the learned potential PET-MAD, 64 runs (161 atoms): 2,047 to 5,762 s each on 4 vCPUs (AMD EPYC, Intel Xeon).", "r²SCAN relaxation, 128 runs (161 atoms): 95 to 1,109 s each on 16 vCPUs (AMD EPYC, Intel Xeon).", "HSE06 single point, 4 runs (161 atoms): 437 to 727 s each on 16 vCPUs (AMD EPYC, Intel Xeon)."]}